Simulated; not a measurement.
{"formula": "Hg2P2O7·2H2O", "space_group": "P-1", "property": "band gap", "method": {"name": "HSE06, without phonons or spin–orbit coupling, but for the values that name the coupling", "program": "dft", "known_error": "In our tests on 150 semiconductors to which it gave 1 to 4 eV, HSE06 missed the measured gap by 0.3 eV on average, and was up to about 1 eV too narrow in ionic ones."}, "notes": ["The change that spin–orbit coupling makes to the gap is from HSE06 made self-consistent with it.", "Coordinates of k are in the reciprocal axes of the conventional cell."], "values": {"band_gap_eV": 3.77, "gap_type": "indirect", "valence_top_at": "zone-boundary point k = (0.5, 0, 0)", "conduction_bottom_at": "Γ", "least_direct_gap_eV": 3.85, "least_direct_gap_at": "Γ", "band_gap_with_spin_orbit_eV": 3.74, "least_direct_gap_with_spin_orbit_eV": 3.82}, "structure": {"cell": {"a": 6.949, "b": 7.444, "c": 7.968, "alpha": 84.65, "beta": 75.13, "gamma": 72.69}, "sites": [["Hg", "2i", 0.1938, 0.2275, 0.0246], ["Hg", "2i", 0.2571, 0.6398, 0.255], ["H", "2i", 0.1737, 0.279, 0.5143], ["H", "2i", 0.189, 0.1088, 0.6444], ["H", "2i", 0.2051, 0.0384, 0.3721], ["H", "2i", 0.4246, 0.9646, 0.2493], ["P", "2i", 0.2244, 0.5351, 0.6875], ["P", "2i", 0.3306, 0.7965, 0.86], ["O", "2i", 0.0072, 0.4321, 0.2269], ["O", "2i", 0.1171, 0.1725, 0.555], ["O", "2i", 0.1622, 0.7646, 0.018], ["O", "2i", 0.2718, 0.4866, 0.4975], ["O", "2i", 0.2746, 0.7331, 0.694], ["O", "2i", 0.2783, 0.9738, 0.2605], ["O", "2i", 0.3109, 0.0068, 0.8211], ["O", "2i", 0.3613, 0.3874, 0.7841], ["O", "2i", 0.4526, 0.315, 0.1316]], "relaxed_in": "r²SCAN", "starting_structure": "a measured one from the Crystallography Open Database"}, "ground_state": {"method": "r²SCAN", "program": "dft", "energy_above_hull_meV_per_atom": 5, "band_gap_eV": 2.58, "band_gap_with_spin_orbit_eV": 2.55, "magnetic_order": "none"}, "run_times": {"this_property": ["HSE06 single point with band energies (34 atoms, 36 k-points, bands at 7 k-points): 47 s on 32 vCPUs (AMD EPYC).", "HSE06 single point with band energies (34 atoms, 12 k-points, bands at 2 k-points): 30 s on 16 vCPUs (AMD EPYC).", "HSE06+SOC single point with band energies (34 atoms, 12 k-points, bands at 2 k-points): 2.8 min on 32 vCPUs (AMD EPYC).", "Together these used 2.1 vCPU-hours."]}}